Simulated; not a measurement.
{"formula": "Mn3Fe", "space_group": "Immm", "property": "orbital make-up of the electronic states", "method": {"name": "r²SCAN, with Löwdin's projections of the states", "program": "our DFT code", "known_error": "In our tests on 61 crystals, our DFT code and VASP agreed within 0.05 eV on a centre and 1 point on a share nine times in ten, but another choice of orbitals often changes a share by 10 to 60% of itself, and typically moves a centre by 0.1 eV, or by 0.3 for an early metal's d and 0.7 for a metal's p."}, "notes": ["Our DFT code projects the states on free atoms' orbitals, made orthogonal by Löwdin's method, and our own script averages over energy, so counts and shares are approximate.", "A shell's centre is the mean energy of the middle 80% of its filled states, over all its element's atoms, and its marks are the means around their 10% and 90% points. Its count includes its share of the bonds, so a formally empty shell has one too.", "Energies are from the Fermi level, and states are counted down to −12 eV. A shell may have gaps between its marks, so its centre is a mean and needn't be a level. Weight in a distant band can pull a mark far out, and the centre too.", "Densities of states are of both spins, and are converged to about 5%, except beside narrow peaks and in dips. Those at the Fermi level are averaged over about 0.1 eV, so beside a steep edge they take in its tail.", "The rest of the states lies in shells that aren't named, such as most elements' outer s, or in no orbital, as between the atoms. Most metals' empty p shells aren't projected on, so their neighbours' counts and shares take in part of that weight.", "The remaining notes are on the crystal's structure and ground state.", "r²SCAN puts the magnetic metals Cr, Fe and Co too low in energy beside many of their compounds, so one that has been made can seem unstable, most of all where that element is among its competing phases.", "r²SCAN can give a metal moments that are too large, or that the real one lacks, and can choose the wrong order.", "r²SCAN's large moments on Mn made several metals' volumes over 5% too large in our tests."], "caution": "The crystal's structure or ground state is in some doubt; see the notes after the results.", "structure": {"cell": {"a": 3.236, "b": 3.94, "c": 7.895}, "sites": [["Mn", "2a", 0, 0, 0], ["Mn", "4j", 0.5, 0, 0.2517], ["Fe", "2c", 0.5, 0.5, 0]], "relaxed_in": "r²SCAN", "starting_structure": "a calculated one from the Alexandria database"}, "values": {"filled_shells": {"Mn 3d": {"electrons_per_atom": 5.7, "centre_eV": -2.95, "lower_mark_eV": -4.5, "upper_mark_eV": -0.9}, "Fe 3d": {"electrons_per_atom": 7.0, "centre_eV": -1.64, "lower_mark_eV": -3.9, "upper_mark_eV": -0.4}}, "states_at_the_fermi_level_per_eV_per_atom": 0.76, "mean_states_per_eV_per_atom_in_ranges_from_the_fermi_level": {"−1.5 to 0 eV": 1.23, "−0.3 to 0 eV": 0.8, "0 to 0.3 eV": 0.58, "0 to 1.5 eV": 0.98}, "shares_at_the_fermi_level_percent": {"Mn 3d": 52, "Fe 3d": 33, "the rest": 16}, "states_at_the_fermi_level_per_eV_per_atom_of_its_element": {"Mn 3d": 0.52, "Fe 3d": 0.99}}, "ground_state": {"method": "r²SCAN", "program": "our DFT code", "energy_above_hull_meV_per_atom": 47, "magnetic_order": "antiferromagnetic"}, "notes_on_the_results": {"notes": ["Within 1.5 eV of the Fermi level the density of states, per eV and atom and averaged over about 0.1 eV, is highest (1.67) at −0.95 eV. Within 1.5 eV of the Fermi level it is lowest (0.46) at +0.30 eV.", "The remaining notes are on the crystal's structure and ground state.", "The crystal's relaxation moved far from the starting structure.", "The crystal's relaxation began in space group Imm2 with 4 atoms in the primitive cell, and ended within 0.03 Å of the higher symmetry of space group Immm."]}, "run_times": {"this_property": ["Our DFT code, r²SCAN single point with density of states (8 atoms, 495 k-points, 3,060-point k-mesh for the density of states, spin-polarised): 28 s on 16 vCPUs (AMD EPYC)."]}}